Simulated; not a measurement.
{"formula": "BaIn2Sn4", "space_group": "Cmmm", "property": "Bader charges", "method": {"name": "r²SCAN, with Bader's analysis of the density", "program": "our DFT code", "known_error": "In our tests on over 100 crystals, our DFT code's and VASP's mean charges of an element differed by 0.01 e in the median, and by about 0.3 e at most, in perchlorates, where our DFT code's match a calculation with all the electrons."}, "notes": ["Sites are numbered by element in the order of the structure's list, and are given only where an element's atoms differ by 0.05 e or more.", "A Bader charge is not an oxidation state: in a salt it's usually smaller, and in an alloy it also counts how the atoms share the space.", "Our own script averages the atoms' charges, and gives any maximum of the density on a bond between two like atoms of a non-metal or metalloid to those atoms.", "Electrons between the atoms, as in an electride, count as an atom's unless the density has a maximum there.", "The values leave out spin–orbit coupling.", "The remaining notes are on the crystal's structure and ground state.", "r²SCAN puts grey tin, the reference for Sn, about 0.1 eV per atom too far below white tin, the metal (against the real difference in Mehl et al., arXiv:2010.07168). So a metal's formation energy can be about 0.1 eV too high for each Sn atom, as our fit to measured intermetallics also finds, with a wide scatter. That changes its energy above the hull only where elemental Sn is a competing phase."], "structure": {"cell": {"a": 5.74, "b": 13.817, "c": 5.441}, "sites": [["Ba", "2a", 0, 0, 0], ["In", "4j", 0, 0.3957, 0.5], ["Sn", "4i", 0, 0.2849, 0], ["Sn", "4j", 0, 0.1741, 0.5]], "relaxed_in": "r²SCAN", "starting_structure": "a calculated one from the Alexandria database"}, "values": {"mean_charges_e": {"Ba": 1.32, "In": -0.08, "Sn": -0.29}, "charges_of_unlike_sites_e": {"Sn1": -0.25, "Sn2": -0.34}, "mean_basin_volumes_Å3": {"Ba": 31.5, "In": 29.6, "Sn": 31.3}}, "ground_state": {"method": "r²SCAN", "program": "our DFT code", "energy_above_hull_meV_per_atom": 104, "magnetic_order": "none"}, "run_times": {"this_property": ["Our DFT code, r²SCAN single point with Bader charges (7 atoms, 400 k-points): 27 s on 4 vCPUs (AMD EPYC)."]}}